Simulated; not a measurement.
{"step": "AlCl* + H* → Al* + HCl*", "face": "θ-CuAl₂(101)", "about": "Part of a network of reactions for the thermal atomic layer deposition of CuAl2 on itself. The slab was cut from the crystal at rev-vdW-DF2's lattice (a = 6.044, c = 4.870 Å), and is 6.3 Å thick, with its lowest 42% of atoms held and Al and Cu outermost. In rev-vdW-DF2 its surface energy is 20% above that of the lowest face that was tried, (001), at chemical potentials midway between those of the film's equilibria with its two neighbouring solids. In rev-vdW-DF2's tests of this slab with Cl, CO and an adatom, a finer k-mesh than the energies' moved an energy of adsorption by up to 0.03 eV (2.5%), a wider cell (where the site was the same) by 0.01 eV (1.1%), and more held layers by 0.11 eV (10.4%), where the percentages are of those energies' mean size. By rev-vdW-DF2's static energies this ending would take up more Al even at the film's Al-poor limit, so a lone fragment here binds to a face that would probably be partly covered. The film is taken to be this form of the crystal, though it may grow in another, or be amorphous.", "method": "Plane-wave PAW DFT in our DFT code. rev-vdW-DF2 made the structures and vibrations, from starts that learned potentials proposed, and r²SCAN+rVV10, optB88-vdW and RPBE are single points on those structures. optB88-vdW is close kin to rev-vdW-DF2, so their agreement shows little, and RPBE has no dispersion, so it binds large fragments too weakly. A star marks what is adsorbed. Each fragment is alone in its cell on a clean face, where a film that grows is crowded and rough. Energies are electronic, with no zero-point energy unless they say so. The slab is Al48Cu24, with its lowest 30 atoms held, in a cell of 1.41 nm² by 22.5 Å, with a dipole correction. Its k-mesh is 2×2 shifted for structures and 3×3 shifted for energies, which are extrapolated from a Gaussian smearing of 0.2 eV. Each energy had a search for lower electronic states. rev-vdW-DF2's also tested for a magnet, and the other methods have spin only where it found one. Wavenumbers are with the slab held still, so by the reduced mass the stretch of a bond to one of its atoms is too low, by up to about half where that atom is much the lighter. Reactants and products are each at their lowest found, and apart, from runs that aren't among those timed here. Atoms count as bonded within 1.22 times the sum of their covalent radii plus 0.1 Å, and hollows of different stacking aren't told apart.", "search": "The learned potential PET-MAD began 18 scans and 40 guesses with the bonds half made, and refined the lowest, which it also tried at 24 other places. Another learned potential climbed from 32 copies of the lowest tops. DFT tried 3 of the lowest paths, and a lower one may exist. Moves between sites and conformers are taken to be faster than the step. One calculator jumped between all these structures, which is the likely cause of any warning on its trajectory's energy.", "known_errors": ["Against 15 barriers of small molecules on Ru, Rh, Ir and NiAl, derived from measurements (three are those of functionals that match molecular beams, one of them RPBE), the mean absolute error was 0.41 eV (46% of the mean size) in rev-vdW-DF2, 0.50 (55%) in r²SCAN+rVV10, 0.35 (39%) in optB88-vdW and 0.16 (18%) in RPBE. On average rev-vdW-DF2 put the 7 from the gas 0.56 eV (77%) too low, the 5 splittings on the surface 0.29 eV (31%) too low and the 3 recombinations 0.28 eV (22%) too high. In rev-vdW-DF2, 29 differences between them of over 0.2 eV (0.87 on average) were 58% off, and 86% had the right sign. So rev-vdW-DF2 missed our pass mark (0.2 eV and 25%, with differences under 50% off and 85% right in sign). RPBE met it. Trends between faces are barely tested. No measured case had a halogen, a precursor or a large ligand, or was on Mo or a silicide.", "In all 26 whole reactions that were checked against tabulated enthalpies (of metal halides, carbonyls and RuO₄), all four methods put the way from the gaseous precursor to the film too far uphill, by a mean 1.6 to 1.9 eV a molecule (47% to 57% of the mean size). Their spread doesn't show this error, and how it's shared among the steps is unknown.", "A random 162 steps were searched again on PET-MAD alone, about three times as hard and from another seed. In rev-vdW-DF2 its top was over 0.1 eV lower (about 14% of a typical barrier) in 24, and that much higher in 11. Only 10 of the lower ones were converged saddles that lead to the products, and those were at most 0.5 eV lower.", "As a test of the program alone, VASP made r²SCAN+rVV10 single points on the same structures for 1099 steps of smaller fragments without spin. Its barriers differed from our DFT code's by a mean 0.004 eV (0.6% of their mean size), and by at most 0.03."], "outcome": "The top is a saddle that was converged on DFT's forces, with a negative curvature along its mode. DFT relaxations from its two sides gave the structures before and after it. Those could stop at 0.05 eV/Å, so either may be a shelf and no true minimum.", "top_above_the_reactants_eV": {"rev-vdW-DF2": 1.67, "r²SCAN+rVV10": 1.95, "optB88-vdW": 1.75, "RPBE": 1.77, "range": "0.28 eV, 16% of their mean size (0.28 eV without RPBE)"}, "reaction_energy_eV": {"rev-vdW-DF2": 1.52, "r²SCAN+rVV10": 1.74, "optB88-vdW": 1.57, "RPBE": 1.59, "range": "0.22 eV, 14% of their mean size (0.22 eV without RPBE)", "signs": "agree"}, "rates": {"about": "By transition-state theory, at kT/h over the highest in free energy of the top and the two sides, with no tunnelling, diffusion or count of equivalent paths. Where two fragments meet, a constant is per site, and is to be multiplied by both coverages. The adsorbate's atoms vibrate harmonically on a rigid slab, with imaginary modes and those under 50 cm⁻¹ raised to that, which understates the entropy of what is loosely bound.", "°C": [200, 300, 400], "forward": {"rev-vdW-DF2_zero_point_change_to_the_top_eV": -0.1, "rev-vdW-DF2_prefactor_over_the_top_at_300_°C_per_s": "6.0e+12", "log10_rate_constant_per_s": {"rev-vdW-DF2": [-4.1, -1.1, 1.1], "r²SCAN+rVV10": [-7.1, -3.5, -1.0], "optB88-vdW": [-4.9, -1.7, 0.5], "RPBE": [-5.1, -1.9, 0.4], "range": [3.0, 2.4, 2.1], "range_without_RPBE": [3.0, 2.4, 2.1]}}, "backward": {"rev-vdW-DF2_zero_point_change_to_the_top_eV": -0.09, "rev-vdW-DF2_prefactor_over_the_top_at_300_°C_per_s": "9.6e+11", "log10_rate_constant_per_s": {"rev-vdW-DF2": [11.4, 11.5, 11.6], "r²SCAN+rVV10": [10.6, 10.9, 11.1], "optB88-vdW": [11.1, 11.2, 11.4], "RPBE": [11.0, 11.2, 11.3], "range": [0.8, 0.6, 0.5], "range_without_RPBE": [0.8, 0.6, 0.5]}}}, "in_rev-vdW-DF2": {"apart": {"AlCl*": "Al to 5 Al and 1 Cu", "H*": "H to 1 Al and 1 Cu", "Al*": "Al to 5 Al and 1 Cu", "HCl*": "no bond to the slab"}, "along_the_path": {"before": {"eV_against_the_top_on_the_structures_mesh": -1.29, "parting_Al1–Cl2_Å": 2.14, "forming_Cl2–H3_Å": 4.25, "bonded": "Al to 5 Al and 1 Cu; H to 1 Al and 1 Cu"}, "top": {"eV_against_the_top_on_the_structures_mesh": 0.0, "parting_Al1–Cl2_Å": 2.66, "forming_Cl2–H3_Å": 1.51, "bonded": "Al to 5 Al and 1 Cu"}, "after": {"eV_against_the_top_on_the_structures_mesh": -0.19, "parting_Al1–Cl2_Å": 4.77, "forming_Cl2–H3_Å": 1.33, "bonded": "Al to 5 Al and 1 Cu"}}, "at_the_top": {"bonds_to_the_slab_Å": {"Al1–Cu(s)": [2.53], "Al1–Al(s)": [2.71, 2.83, 2.84, 2.89, 3.09]}, "own_bonds_Å": {"Al1–Cl2": 2.66, "Cl2–H3": 1.51}, "bader_charge_e": 0.14, "bader_charges_e": {"Al1": 0.49, "Cl2": -0.52, "H3": 0.17}, "work_function_eV": {"clean": 4.6, "with_it": 4.62}, "d_band_centre_of_the_bonded_atoms_when_clean_eV": -3.3, "largest_move_of_a_slab_atom_Å": 0.42, "wavenumbers_cm-1": "446i 48 78 147 170 216 417 442 634", "structure_Å": "Al1 0.00 0.00 0.86; Cl2 -0.91 1.81 2.58; H3 -0.77 2.68 1.37; Al(s) 0.38 0.09 -1.95; Al(s) -1.62 1.60 -0.82; Al(s) 1.37 -2.30 -0.68; Cu(s) 2.30 0.04 -0.18; Al(s) 1.30 2.39 -0.11; Al(s) -1.93 -1.71 0.01"}}, "run_times": ["a search for a fragment's poses with the learned potential PET-MAD (74 atoms): 111 s on 16 vCPUs (AMD EPYC).", "a search for a step's saddles with the learned potential PET-MAD (75 atoms): 1,142 s on 16 vCPUs (AMD EPYC).", "rev-vdW-DF2 search for a saddle and its ends in our DFT code, with the learned potential PET-MAD choosing the steps (75 atoms): 562 s on 16 vCPUs (AMD EPYC).", "rev-vdW-DF2 relaxation of a slab in our DFT code (72 atoms): 53 s on 16 vCPUs (Intel Xeon).", "rev-vdW-DF2 single point on a slab in our DFT code, with a search for lower electronic states, 3 runs (72 to 75 atoms): 18 to 281 s each on 16 vCPUs (AMD EPYC, Intel Xeon).", "r²SCAN+rVV10 single point on a slab in our DFT code, with a search for lower electronic states, 2 runs (72 to 75 atoms): 95 to 152 s each on 16 vCPUs (AMD EPYC, Intel Xeon).", "optB88-vdW single point on a slab in our DFT code, with a search for lower electronic states, 2 runs (72 to 75 atoms): 28 to 88 s each on 16 vCPUs (AMD EPYC, Intel Xeon).", "RPBE single point on a slab in our DFT code, with a search for lower electronic states, 2 runs (72 to 75 atoms): 21 to 24 s each on 16 vCPUs (AMD EPYC).", "searches for saddles and their ends with a learned potential, and not DFT (75 atoms): 11 s on one shared H100.", "rev-vdW-DF2 force constants of an adsorbate by finite differences in our DFT code (75 atoms): 156 s on 16 vCPUs (AMD EPYC)."]}